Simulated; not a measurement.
{"formula": "K2CoF4", "space_group": "C2/m", "property": "Bader charges", "method": {"name": "r²SCAN+U (U = 2.3 eV on Co), with Bader's analysis of the density", "program": "our DFT code", "known_error": "In our tests on over 100 crystals, our DFT code's and VASP's mean charges of an element differed by 0.01 e in the median, and by about 0.3 e at most, in perchlorates, where our DFT code's match a calculation with all the electrons."}, "notes": ["A Bader charge is not an oxidation state: in a salt it's usually smaller, and in an alloy it also counts how the atoms share the space.", "Our own script averages the atoms' charges, and gives any maximum of the density on a bond between two like atoms of a non-metal or metalloid to those atoms.", "The remaining notes are on the crystal's structure and ground state.", "In our tests on five chlorides and bromides, the gap in r²SCAN with a U was up to 1.5 eV too narrow. We have tested no fluoride, whose gap may be several eV too narrow.", "r²SCAN+U can choose the wrong magnetic order, or give one to a crystal that really has none.", "With a U, an order of the d orbitals can distort a crystal far more than it really does."], "values": {"mean_charges_e": {"K": 0.89, "Co": 1.53, "F": -0.83}, "mean_basin_volumes_Å3": {"K": 19.1, "Co": 8.8, "F": 15.0}}, "structure": {"cell": {"a": 5.738, "b": 5.749, "c": 7.132, "beta": 113.69}, "sites": [["K", "4i", 0.3528, 0, 0.7103], ["Co", "2a", 0, 0, 0], ["F", "4e", 0.25, 0.25, 0], ["F", "4i", 0.1527, 0, 0.3111]], "relaxed_in": "r²SCAN+U (U = 2.3 eV on Co)", "starting_structure": "a calculated one from the Materials Project"}, "ground_state": {"method": "r²SCAN+U", "program": "our DFT code", "energy_above_hull_meV_per_atom": 0, "magnetic_order": "antiferromagnetic"}, "notes_on_the_results": {"notes": ["The remaining notes are on the crystal's structure and ground state.", "The crystal's structure is within 0.1 Å of space group I4/mmm.", "The crystal's relaxation began in space group I4/mmm with 7 atoms in the primitive cell, and didn't keep that symmetry."]}, "run_times": {"this_property": ["Our DFT code, r²SCAN+U single point with Bader charges (14 atoms, 192 k-points, spin-polarised): 28 s on 16 vCPUs (AMD EPYC)."]}}